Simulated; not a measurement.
{"material": "amorphous Ti₆₃Al₂₀La₁₇ oxide", "family": "optical oxide films and glasses", "design": {"base": "Ti", "second": "La", "second_percent": 17, "third": "Al", "third_percent": 20, "fourth": null, "fourth_percent": 0}, "nominal_atomic_percent": {"Al": 7.1, "La": 6.04, "O": 64.48, "Ti": 22.38}, "method": "One cell of this glass, which learned potentials quenched from the melt and DFT then relaxed. One cell's values scatter about the glass's. Springs kept the hot anions from pairing. So fast a quench leaves more disorder than a real glass has, and the composition may really crystallise or unmix. VASP then calculated the cells in r²SCAN+rVV10 at one k-point, without spin. A learned potential proposes how the ions follow a strain or a field, and directions in which it slides are pinned. That can leave one cell's modulus a fifth too high. The moduli are Voigt's averages, an upper bound. Neighbours are counted within 1.32 times the cation's usual distance to its three nearest anions, and their means are over the cations. The mean bond length averages each kind of bond's median. The formation energy is from the elements' crystals and molecules, with no correction. The electrons' responses are plain r²SCAN's. The spectrum is of independent electrons on a finer mesh, with the empty bands raised by HSE06's shift. Tauc's line is fitted where α is 30,000 to 200,000 per cm, and no gap is given where it ends well below the cells' lowest transitions. The index is at 633 nm, from ε∞ in a finite field, with that spectrum's dispersion.", "check_against_measurements": {"summary": "Against measurements on dense films and bulk glasses of oxides and oxynitrides, this method's mean error, and its root-mean-square error in a change, were: density 1% low and 5% (45 cases); Young's modulus 18% low and 21% (29 cases); index 1% high and 3% (34 cases); dielectric constant κ 3% low and 37% (76 cases); Tauc gap 13% low and 23% (31 cases, and 1 with no value). Over amorphous materials of all sorts, they were 1% high and 2% for 50 bond lengths, and 1% high and 13% for 53 coordination numbers. No formation energy or thermal conductivity was compared.", "properties": {"density": {"bar": "met", "least_change_taken_as_resolved": "12%"}, "Young's modulus": {"bar": "missed, with an error in a change of 21% (23% among films), against a bar of 11% and 64% for predicting no change", "least_change_taken_as_resolved": "26%"}, "refractive index": {"bar": "missed, with an error in a change of 4.1% among films, against a bar of 3.5% and 19% for predicting no change", "least_change_taken_as_resolved": "7%"}, "dielectric constant κ": {"bar": "missed, with an error in a change of 37% (45% among films), against a bar of 15% and 90% for predicting no change", "least_change_taken_as_resolved": "57%"}, "Tauc gap": {"bar": "missed, with an error in a change of 23%, against a bar of 9% and 39% for predicting no change", "least_change_taken_as_resolved": "26%"}, "mean bond length": {"bar": "missed, with an error in a change of 2.7% among films, against a bar of 2% and 22% for predicting no change", "least_change_taken_as_resolved": "4%"}, "mean coordination number": {"bar": "missed, with an error in a change of 13% (15% among films), against a bar of 10% and 69% for predicting no change", "least_change_taken_as_resolved": "17%"}}}, "atoms_in_the_cell": {"Al": 8, "La": 6, "O": 67, "Ti": 23}, "density_g_per_cm3": 4.415, "youngs_modulus_gpa": 134.846, "mean_coordination": 6.108, "mean_bond_length_angstrom": 2.072, "formation_energy_ev_per_atom": -3.412, "static_dielectric_constant": 21.011, "refractive_index": 2.204, "tauc_gap_ev": 4.397, "bulk_modulus_gpa": 117.569, "shear_modulus_gpa": 51.514, "electronic_dielectric_constant": 4.631, "hse06_gap_between_levels_at_gamma_ev": 4.293, "failures": [], "structure_from_the_learned_potential": {"cubic_cell_side_angstrom": 10.664, "positions_angstrom": {"Al": [[2.948, 8.129, 8.521], [7.345, 6.525, 6.034], [5.351, 6.077, 8.061], [3.552, 0.73, 7.937], [10.35, 7.587, 7.039], [0.321, 7.644, 9.736], [8.077, 6.049, 8.87], [10.562, 10.119, 4.75]], "La": [[2.036, 5.05, 7.789], [7.863, 2.531, 1.163], [7.545, 1.012, 6.661], [4.144, 3.034, 2.694], [4.646, 7.004, 4.081], [2.997, 6.189, 0.693]], "O": [[8.136, 5.278, 7.242], [0.056, 5.82, 6.801], [10.393, 1.394, 2.855], [6.848, 7.297, 8.071], [0.399, 9.088, 6.194], [5.096, 9.12, 2.635], [2.573, 0.198, 6.453], [1.594, 3.216, 3.853], [1.264, 7.563, 8.089], [10.209, 4.157, 1.485], [5.069, 0.677, 7.023], [2.703, 8.02, 2.346], [8.461, 9.607, 10.634], [6.144, 0.666, 1.065], [0.289, 1.118, 5.299], [8.072, 5.254, 4.77], [9.411, 7.387, 8.707], [0.859, 5.925, 10.084], [10.127, 8.799, 3.557], [3.893, 6.66, 8.88], [7.607, 7.156, 0.034], [5.498, 4.507, 4.123], [8.844, 3.307, 3.27], [8.878, 2.827, 5.602], [6.132, 0.185, 4.743], [8.798, 4.739, 9.842], [3.473, 8.176, 6.818], [0.485, 3.382, 6.55], [1.372, 10.332, 1.599], [6.304, 5.269, 9.397], [3.07, 5.218, 2.901], [7.666, 4.881, 1.883], [8.573, 7.017, 2.814], [2.179, 8.089, 10.28], [4.651, 4.183, 7.783], [10.133, 1.137, 7.971], [10.286, 7.836, 0.8], [0.266, 9.492, 9.566], [7.718, 9.53, 2.639], [8.282, 10.041, 8.231], [2.484, 2.186, 7.958], [6.526, 2.243, 3.12], [1.615, 9.801, 4.014], [4.068, 0.766, 3.191], [3.377, 4.141, 10.055], [5.602, 5.943, 6.283], [10.444, 4.713, 4.45], [5.875, 9.441, 9.572], [6.436, 3.051, 5.963], [1.461, 0.927, 10.064], [2.098, 2.532, 1.188], [3.272, 9.918, 8.937], [8.76, 10.19, 5.13], [6.706, 7.79, 4.817], [5.22, 6.384, 1.583], [9.741, 1.343, 0.192], [8.903, 7.54, 5.913], [3.678, 10.191, 0.843], [0.558, 6.151, 2.745], [5.732, 3.712, 0.626], [4.267, 1.626, 9.583], [1.862, 7.222, 4.741], [4.03, 2.422, 5.158], [6.827, 2.358, 9.138], [3.027, 4.943, 5.581], [0.816, 3.416, 9.396], [3.848, 9.392, 4.672]], "Ti": [[7.205, 3.521, 4.334], [9.476, 4.603, 6.156], [2.407, 2.625, 9.948], [8.322, 8.568, 4.357], [3.174, 9.841, 2.831], [6.166, 10.51, 2.872], [4.387, 0.554, 5.279], [9.66, 0.068, 9.456], [4.802, 3.994, 5.874], [5.474, 3.388, 9.416], [10.46, 2.651, 4.237], [1.763, 5.024, 4.153], [10.444, 4.519, 10.427], [2.033, 9.923, 10.532], [5.023, 0.098, 10.455], [0.656, 1.345, 1.3], [9.328, 5.262, 2.919], [1.044, 7.832, 3.225], [8.656, 8.201, 1.319], [6.506, 5.582, 0.716], [2.289, 9.021, 5.807], [7.483, 8.73, 9.226], [0.881, 1.697, 6.984]]}}, "structure_relaxed_by_dft": {"cubic_cell_side_angstrom": 10.662, "positions_angstrom": {"Al": [[2.956, 8.127, 8.517], [7.352, 6.517, 6.024], [5.353, 6.076, 8.062], [3.561, 0.726, 7.929], [10.356, 7.588, 7.031], [0.323, 7.641, 9.727], [8.081, 6.049, 8.873], [10.564, 10.121, 4.756]], "La": [[2.051, 5.036, 7.8], [7.858, 2.557, 1.141], [7.548, 1.001, 6.643], [4.152, 3.032, 2.704], [4.618, 7.008, 4.102], [2.994, 6.196, 0.692]], "O": [[8.148, 5.281, 7.241], [0.072, 5.825, 6.765], [10.389, 1.388, 2.852], [6.845, 7.292, 8.074], [0.397, 9.089, 6.195], [5.087, 9.134, 2.634], [2.578, 0.199, 6.448], [1.59, 3.218, 3.847], [1.273, 7.555, 8.074], [10.218, 4.189, 1.488], [5.074, 0.668, 7.025], [2.7, 8.017, 2.343], [8.481, 9.602, 10.635], [6.13, 0.692, 1.071], [0.303, 1.119, 5.297], [8.084, 5.253, 4.775], [9.417, 7.383, 8.698], [0.857, 5.917, 10.066], [10.128, 8.799, 3.569], [3.897, 6.661, 8.891], [7.611, 7.154, 0.032], [5.501, 4.51, 4.131], [8.849, 3.317, 3.255], [8.872, 2.818, 5.575], [6.117, 0.179, 4.736], [8.792, 4.74, 9.852], [3.503, 8.185, 6.817], [0.472, 3.377, 6.567], [1.385, 10.323, 1.597], [6.307, 5.269, 9.398], [3.066, 5.213, 2.898], [7.671, 4.897, 1.877], [8.586, 7.021, 2.818], [2.167, 8.091, 10.275], [4.657, 4.197, 7.787], [10.108, 1.14, 7.955], [10.289, 7.824, 0.796], [0.264, 9.487, 9.556], [7.714, 9.516, 2.635], [8.26, 10.05, 8.248], [2.483, 2.177, 7.957], [6.53, 2.241, 3.129], [1.61, 9.79, 4.018], [4.049, 0.766, 3.202], [3.356, 4.14, 10.056], [5.613, 5.939, 6.287], [10.441, 4.698, 4.454], [5.863, 9.413, 9.604], [6.436, 3.047, 5.961], [1.416, 0.926, 10.049], [2.099, 2.5, 1.187], [3.254, 9.921, 8.929], [8.761, 10.196, 5.116], [6.714, 7.764, 4.796], [5.213, 6.391, 1.583], [9.72, 1.353, 0.192], [8.894, 7.555, 5.923], [3.67, 10.198, 0.831], [0.558, 6.154, 2.763], [5.708, 3.729, 0.633], [4.26, 1.631, 9.581], [1.876, 7.223, 4.735], [4.029, 2.422, 5.163], [6.824, 2.363, 9.176], [3.024, 4.936, 5.582], [0.816, 3.403, 9.385], [3.838, 9.384, 4.669]], "Ti": [[7.219, 3.518, 4.33], [9.491, 4.593, 6.162], [2.403, 2.61, 9.947], [8.325, 8.556, 4.358], [3.18, 9.836, 2.818], [6.175, 10.517, 2.871], [4.374, 0.559, 5.279], [9.657, 0.076, 9.46], [4.814, 3.994, 5.873], [5.46, 3.394, 9.424], [10.47, 2.643, 4.234], [1.761, 5.029, 4.16], [10.447, 4.507, 10.418], [2.022, 9.928, 10.508], [5.024, 0.104, 10.457], [0.651, 1.325, 1.304], [9.336, 5.265, 2.916], [1.037, 7.841, 3.217], [8.654, 8.2, 1.308], [6.494, 5.586, 0.716], [2.291, 9.002, 5.808], [7.475, 8.725, 9.23], [0.875, 1.689, 6.995]]}}, "run_times": ["melt and quench on the learned potential PET-MAD-S 1.6 (with VASP's single points, to correct its pressure), 6 runs (96 to 104 atoms): 6,182 to 9,542 s each on 4 vCPUs (AMD EPYC).", "r²SCAN+rVV10 relaxation in VASP, 6 runs (96 to 104 atoms): 351 to 3,148 s each on 16 vCPUs (AMD EPYC, Intel Xeon).", "r²SCAN response to a field in VASP, 4 runs (96 to 104 atoms): 1,305 to 3,093 s each on 16 vCPUs (AMD EPYC, Intel Xeon).", "r²SCAN+rVV10 force constants in VASP, 4 runs (96 to 104 atoms): 618 to 1,319 s each on 16 vCPUs (AMD EPYC, Intel Xeon).", "r²SCAN+rVV10 elastic constants in VASP, 5 runs (96 to 104 atoms): 961 to 2,572 s each on 16 vCPUs (AMD EPYC, Intel Xeon).", "HSE06 levels in VASP, 4 runs (96 to 104 atoms): 373 to 518 s each on 16 vCPUs (AMD EPYC, Intel Xeon).", "r²SCAN optical spectrum in VASP, 4 runs (96 to 104 atoms): 885 to 1,397 s each on 16 vCPUs (AMD EPYC, Intel Xeon).", "r²SCAN+rVV10 elastic constants in VASP, with no result: 2,228 s on 16 vCPUs (AMD EPYC)."]}